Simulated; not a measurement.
{"material": "amorphous La₂O₃", "defect": "Mg in place of La", "method": "These results are calculated by density functional theory, in the hybrid HSE06 unless a key names another functional. The film is modelled by 6 periodic cells, with no surface, which were chosen from 9 for a low energy and a wide gap. First the learned potential PET-MAD-S 1.6 quenched them from the melt at about 400 K/ps, with springs to keep hot anions from pairing. r²SCAN then aged each by keeping whichever of over 100 local disturbances lowered it, and r²SCAN+rVV10 relaxed it to zero stress. Plain r²SCAN then relaxed its atoms once more. Each site is a random La atom of a cell. The film only relaxes about the defect, and isn't melted or annealed with it, so an impurity that was there during growth may be bonded otherwise. Our plane-wave PAW DFT code relaxed each charge at fixed volume and spin, first in r²SCAN (500 eV) from distorted starts and from the neighbouring charges' structures, and then in HSE06 (450 eV) from the best of those, at Γ. Spin–orbit coupling and zero-point motion are left out. Charged cells have Kumagai and Oba's correction, and vertical levels that of Gake et al., both in our own code, with the film's dielectric constants from perturbation theory in r²SCAN, at Γ in one to three of its cells.", "known_error": "In our tests, mostly on vacancies, H and main-group guests in oxides and nitrides, a site's thermodynamic level in HSE06 moved by 0.05 eV in VASP at the same structures (root mean square), by 0.2 in a cell four times as large, and by 0.2 with 60% more starts, which moved a mean of six sites by 0.1. Most hardly moved, and a few by 1 eV or more. Those starts moved HSE06's vertical levels by 0.4 eV, and formation energies in both HSE06 and r²SCAN by 0.2, apart from two sites in Si₃N₄. Where we compared them, HSE06's gaps of such cells lay from about 1.5 eV under measured ones (SiO₂ and AlN) to about 1 over (Nb₂O₅), so whether a level near an edge is in a real film's gap isn't settled.", "check_against_measurements": "In HSE06, eleven vertical levels in amorphous oxides were 0.9 eV from measured absorption, photoemission and detrapping energies (root mean square), which misses our bar of 0.6, though an absorption also has the attraction that these leave out. The error in a change was 1.2 eV, against 2.1 for predicting none. HSE06's thermodynamic levels in two silicate glasses failed against redox potentials in melts: under 80% of pairs were in order, and changes were worse than predicting none. A melt compensates each charge and these cells don't, and the errors follow the defect's charge, by about 1 eV for each unit.", "definitions": "A level is the Fermi level at which two relaxed charges are equal in energy, whatever barrier lies between them. A vertical level keeps the atoms of its first charge, and has no attraction between electron and hole. Each method's edges are its own highest filled and lowest empty levels of the same cell with nothing added. They can be tail states, and they and the film's own traps can lie on the miscoordinated atoms that a fast quench leaves. U is the level at which a charge gains an electron less that at which it loses one. It is given only at sites where every carrier is on or beside the defect, and the spin on the Mg changes in both steps with no bond between anions made or broken, so its mean needn't be the difference of the mean levels. A carrier counts as spread if under about half of it lies in a sphere of 15 atoms' volume. So small a cell can't hold a shallow, hydrogen-like state. A state with no unpaired electron is spin-restricted. Each method has its own state of each charge, which is the lowest that it found, except that one with a spread carrier has to be 0.7 eV lower to count, and one with a carrier trapped elsewhere 0.5 eV. Charges that weren't tried can be lower, as the film itself can trap further carriers. A bond is any contact within 0.45 Å of the covalent radii's sum that no third atom bridges at over 80°. Formation energies have the Fermi level at the method's own valence edge, and exchange atoms with hcp Mg and double hcp La. They leave out what the glass itself gained, where undoing the defect shows a gain. If the Mg held all the change, its formal valence would be the charge plus 3. An atom's spin or share is that in its Voronoi cell.", "charges_tried": ["0", "−1"], "site": "2 of 6", "place_angstrom": [1.86, 11.37, 3.78], "bonds_of_the_La_that_was_there_in_r2scan": "O at 2.38, O at 2.46, O at 2.50, O at 2.55, O at 2.56, O at 2.66, O at 2.73 Å", "the_host_cells_atoms_by_number_of_bonds_in_r2scan": {"La": {"5": 3, "6": 22, "7": 17}, "O": {"3": 2, "4": 45, "5": 16}}, "structure_before_relaxing_made_from_the_r2scan_host": {"lattice_angstrom": [[12.335, 0.01, 0.877], [-0.002, 11.913, -0.196], [0.878, -0.191, 12.396]], "positions_angstrom": {"La1": [11.72, 5.11, 2.46], "La2": [-0.55, 11.29, 6.89], "La3": [0.9, 1.71, 1.1], "La4": [11.91, 8.24, 10.0], "La5": [2.47, 1.95, 6.88], "La6": [9.35, 4.81, 5.57], "La7": [5.28, 7.83, 4.28], "La8": [2.35, 6.82, 10.93], "La9": [1.89, 8.21, 2.51], "La10": [5.73, 7.85, 12.79], "La11": [8.53, 6.84, 8.87], "La12": [2.26, 8.27, 6.53], "La13": [7.99, 1.18, 5.45], "La14": [11.58, 1.24, 11.37], "La15": [8.39, 9.95, 6.96], "La16": [6.01, 4.24, 5.28], "La17": [12.45, 4.73, 8.74], "La18": [10.78, 10.87, 4.15], "La19": [6.68, 4.96, 1.93], "La20": [8.9, 7.6, 3.57], "La21": [12.09, 2.6, 5.4], "La22": [7.6, 1.67, 12.26], "La23": [9.28, 2.29, 2.24], "La24": [8.81, 10.61, 10.52], "La25": [4.78, 1.64, 3.23], "La26": [5.71, 0.94, 9.25], "La27": [4.99, 11.0, 5.89], "La28": [4.18, 5.23, 8.03], "La29": [11.47, 10.15, 0.89], "La30": [7.36, 10.86, 2.18], "La31": [6.46, 4.61, 10.71], "La32": [4.02, 11.33, 0.02], "La33": [5.31, 8.68, 8.92], "La34": [8.42, 8.11, 0.33], "La35": [2.36, 10.85, 9.66], "La36": [3.16, 4.82, 1.18], "La37": [2.68, 2.66, 10.33], "La38": [10.42, 4.86, 11.69], "La39": [9.26, 2.66, 8.71], "La40": [11.43, 7.8, 6.16], "La41": [2.6, 4.99, 4.57], "O42": [13.7, 0.99, 9.83], "O43": [10.68, 9.62, 11.58], "O44": [9.04, 0.3, 3.48], "O45": [5.75, 0.48, 1.49], "O46": [4.12, 3.51, 6.28], "O47": [9.9, 0.02, 6.37], "O48": [3.83, 12.54, 10.68], "O49": [4.22, 10.81, 8.15], "O50": [10.41, 9.34, 8.23], "O51": [6.82, 8.51, 2.63], "O52": [7.16, 2.91, 3.63], "O53": [9.44, 6.22, 1.58], "O54": [1.07, 9.84, 7.94], "O55": [4.53, 5.93, 11.65], "O56": [6.68, -0.18, 10.95], "O57": [13.6, 3.72, 6.82], "O58": [6.92, 11.98, 7.09], "O59": [12.28, 0.83, 3.84], "O60": [8.77, 4.7, 9.81], "O61": [4.46, 9.42, 14.0], "O62": [2.85, 0.79, 2.04], "O63": [1.49, 7.08, 4.57], "O64": [8.97, 3.46, 13.06], "O65": [13.6, 8.9, 11.7], "O66": [9.36, 6.72, 6.78], "O67": [0.82, 0.82, 5.74], "O68": [2.44, 3.52, 12.39], "O69": [7.61, 9.08, 9.07], "O70": [3.99, 6.8, 2.36], "O71": [4.2, 6.32, 5.82], "O72": [7.81, 3.28, 6.62], "O73": [9.55, 9.46, 2.18], "O74": [2.21, 4.11, 8.59], "O75": [9.97, 7.04, 10.69], "O76": [10.15, 0.45, 9.63], "O77": [0.04, 12.14, -0.8], "O78": [4.74, 3.26, 9.47], "O79": [6.17, 6.3, 8.95], "O80": [8.75, 0.69, 0.34], "O81": [6.63, 6.41, 0.06], "O82": [4.5, 4.07, 3.35], "O83": [7.11, 6.02, 4.21], "O84": [11.06, 3.02, 0.91], "O85": [7.36, 2.37, 10.06], "O86": [0.24, 6.95, 7.19], "O87": [5.2, 3.7, 0.49], "O88": [6.73, 9.67, 0.01], "O89": [1.15, 6.62, 0.94], "O90": [3.41, 9.48, 4.81], "O91": [10.41, 3.51, 3.92], "O92": [3.61, 9.33, -1.38], "O93": [6.29, -0.03, 4.3], "O94": [11.18, 3.22, 10.17], "O95": [3.25, 7.37, 8.6], "O96": [12.62, 5.98, 11.01], "O97": [12.51, -1.95, 6.03], "O98": [9.59, 9.13, 5.15], "O99": [1.11, 3.88, 2.87], "O100": [6.24, 9.04, 6.2], "O101": [10.73, 3.74, 7.1], "O102": [12.7, 9.93, 2.89], "O103": [10.87, 6.38, 4.28], "O104": [3.54, 0.73, 5.07], "Mg105": [1.86, 11.37, 3.78]}}, "gap_in_hse06_ev": 4.82, "gap_in_r2scan_ev": 3.8, "levels": [{"charges": "0/−1", "above_valence_edge_in_hse06_ev": 0.44, "below_conduction_edge_in_hse06_ev": 4.38, "above_valence_edge_in_r2scan_ev": -0.09, "notes_on_hse06": ["Here the spin changes on the atoms beside the Mg, and hardly on the Mg itself."]}], "vertical_levels": [{"from_charge": "0", "to_charge": "−1", "above_valence_edge_in_hse06_ev": 2.17, "below_conduction_edge_in_hse06_ev": 2.65}], "states_in_hse06": [{"charge": "0", "unpaired_electrons": 1, "carriers": "on or beside the defect", "lowest_of_the_charges_tried_at_fermi_levels": "below 0.44 eV", "formation_energy_in_r2scan_ev": 4.44, "bonds_of_the_added_Mg": "O at 1.96, O at 1.97, O at 1.98, O at 2.00 Å", "atoms_with_most_spin": [{"atom": "O102", "spin": 0.64, "from_the_added_atom_angstrom": 2.9, "bonds": "La at 2.45, La at 2.54, La at 2.57, La at 2.76 Å"}, {"atom": "O59", "spin": 0.32, "from_the_added_atom_angstrom": 2.0, "bonds": "Mg at 2.00, La at 2.31, La at 2.44, La at 2.52 Å"}], "other_minima": [{"uncorrected_energy_over_this_in_hse06_ev": 0.25, "unpaired_electrons": 1}, {"uncorrected_energy_over_this_in_hse06_ev": 0.39, "unpaired_electrons": 1}], "unpaired_electrons_tried_in_either_method": [1], "starts": {"HSE06": 4, "r²SCAN": 13}, "largest_force_ev_per_angstrom": 0.033, "relaxed_positions_of_atoms_that_moved_over_0.15_angstrom": {"La1": [11.85, 5.39, 2.51], "La2": [-0.8, 11.3, 6.93], "La3": [0.7, 1.17, 1.1], "La5": [2.4, 1.91, 7.01], "La6": [9.28, 4.72, 5.44], "La7": [5.41, 7.62, 4.38], "La8": [2.31, 6.64, 11.08], "La9": [2.07, 8.72, 2.83], "La12": [2.24, 8.38, 6.71], "La13": [7.83, 1.14, 5.44], "La14": [11.59, 1.08, 11.38], "La15": [8.23, 9.96, 6.94], "La16": [5.89, 3.96, 5.24], "La19": [7.03, 4.99, 1.94], "La21": [12.25, 2.83, 5.4], "La25": [4.3, 1.4, 3.05], "La26": [5.77, 1.36, 9.04], "La27": [4.8, 10.9, 5.73], "La28": [4.24, 5.0, 8.11], "La29": [11.67, 9.67, 0.88], "La30": [7.25, 10.97, 2.11], "La31": [6.55, 4.79, 10.84], "La32": [4.11, 11.43, -0.35], "La33": [5.22, 8.52, 8.92], "La35": [2.27, 10.81, 9.53], "La36": [3.26, 4.65, 1.16], "La37": [2.64, 2.67, 10.57], "La41": [2.56, 5.31, 4.43], "O46": [4.66, 2.75, 6.97], "O47": [9.67, -0.06, 6.37], "O48": [3.92, 12.52, 10.14], "O49": [3.77, 10.06, 7.74], "O52": [7.54, 3.09, 3.66], "O54": [0.84, 9.88, 7.88], "O55": [4.59, 6.08, 11.89], "O56": [6.76, -0.02, 10.81], "O57": [13.88, 3.82, 6.81], "O58": [6.67, 11.89, 7.0], "O59": [12.45, 0.73, 4.17], "O61": [4.51, 9.62, 13.91], "O62": [2.91, 1.51, 1.11], "O63": [1.38, 7.28, 4.59], "O64": [9.19, 3.42, 13.02], "O65": [13.67, 8.75, 11.43], "O67": [0.49, 1.04, 6.03], "O68": [2.25, 4.39, 12.2], "O70": [3.71, 6.78, 2.54], "O71": [4.49, 5.79, 5.78], "O72": [7.92, 3.18, 6.66], "O73": [9.69, 9.43, 2.27], "O74": [2.24, 3.81, 8.65], "O77": [0.1, 11.75, -0.89], "O78": [4.68, 3.5, 9.96], "O80": [8.61, 0.67, 0.43], "O82": [4.33, 3.71, 3.53], "O83": [7.19, 5.89, 4.27], "O84": [11.36, 2.46, 0.92], "O85": [7.4, 2.57, 10.03], "O87": [5.39, 3.84, 0.59], "O89": [0.58, 7.52, 0.86], "O90": [3.56, 9.1, 4.78], "O91": [10.63, 3.55, 3.85], "O93": [6.05, 0.08, 4.19], "O95": [3.25, 7.08, 8.5], "O97": [12.52, -1.82, 5.89], "O99": [1.2, 4.26, 2.83], "O100": [6.31, 9.04, 5.98], "O101": [10.88, 3.79, 7.04], "O102": [12.8, 10.76, 2.76], "O104": [3.07, 0.47, 4.92], "Mg105": [1.24, 11.73, 4.48]}}, {"charge": "−1", "unpaired_electrons": 0, "lowest_of_the_charges_tried_at_fermi_levels": "above 0.44 eV", "formation_energy_in_r2scan_ev": 4.36, "correction_included_in_hse06_ev": 0.19, "bonds_of_the_added_Mg": "O at 1.95, O at 1.97, O at 1.98, O at 2.00 Å", "unpaired_electrons_tried_in_either_method": [0], "starts": {"HSE06": 1, "r²SCAN": 9}, "largest_force_ev_per_angstrom": 0.024, "relaxed_positions_of_atoms_that_moved_over_0.15_angstrom": {"La1": [11.84, 5.45, 2.54], "La2": [-0.76, 11.31, 6.96], "La3": [0.73, 0.82, 1.18], "La5": [2.43, 1.9, 7.06], "La7": [5.38, 7.52, 4.29], "La8": [2.32, 6.56, 11.04], "La9": [1.99, 8.77, 2.75], "La10": [5.73, 7.83, 12.98], "La12": [2.28, 8.38, 6.7], "La14": [11.64, 0.98, 11.44], "La16": [5.9, 3.92, 5.23], "La19": [7.08, 5.09, 1.93], "La20": [8.81, 7.71, 3.72], "La21": [12.29, 2.9, 5.41], "La23": [9.47, 2.35, 2.31], "La24": [8.73, 10.49, 10.45], "La25": [4.34, 1.4, 3.04], "La26": [5.79, 1.29, 9.05], "La27": [4.88, 10.85, 5.62], "La28": [4.23, 4.93, 8.11], "La29": [11.64, 9.5, 0.9], "La30": [7.45, 11.14, 2.0], "La31": [6.55, 4.73, 10.81], "La32": [4.2, 11.38, -0.32], "La33": [5.18, 8.43, 9.02], "La35": [2.3, 10.73, 9.58], "La36": [3.26, 4.65, 1.18], "La37": [2.65, 2.59, 10.64], "La38": [10.4, 4.94, 11.54], "La41": [2.56, 5.34, 4.45], "O42": [13.63, 0.92, 10.01], "O45": [5.73, 0.57, 1.37], "O46": [4.69, 2.72, 7.0], "O47": [9.71, -0.05, 6.43], "O48": [3.95, 12.43, 10.18], "O49": [3.87, 9.95, 7.71], "O51": [6.72, 7.83, 2.37], "O52": [7.59, 3.1, 3.69], "O54": [0.89, 9.87, 7.88], "O55": [4.62, 6.05, 11.87], "O56": [6.81, -0.04, 10.81], "O57": [13.95, 3.84, 6.87], "O58": [6.69, 11.83, 6.98], "O59": [12.45, 0.89, 4.26], "O60": [8.9, 4.74, 9.73], "O61": [4.57, 9.57, 13.95], "O62": [2.92, 1.34, 1.15], "O63": [1.36, 7.32, 4.55], "O64": [9.25, 3.43, 13.03], "O65": [13.69, 8.67, 11.41], "O67": [0.53, 1.09, 6.11], "O68": [2.27, 4.37, 12.18], "O69": [7.47, 9.02, 8.94], "O70": [3.71, 6.7, 2.5], "O71": [4.51, 5.76, 5.8], "O72": [7.95, 3.16, 6.67], "O74": [2.24, 3.76, 8.72], "O77": [0.06, 11.57, -0.92], "O78": [4.69, 3.41, 9.97], "O80": [8.59, 0.65, 0.6], "O81": [6.75, 6.39, -0.07], "O82": [4.3, 3.7, 3.54], "O83": [7.22, 5.82, 4.37], "O84": [11.47, 2.26, 1.0], "O85": [7.42, 2.53, 10.0], "O87": [5.42, 3.84, 0.62], "O89": [0.59, 7.45, 0.84], "O90": [3.62, 9.03, 4.81], "O91": [10.64, 3.67, 3.88], "O93": [6.11, 0.16, 4.16], "O95": [3.24, 7.02, 8.52], "O96": [12.51, 5.93, 10.91], "O97": [12.58, -1.75, 5.94], "O98": [9.74, 9.19, 5.18], "O99": [1.22, 4.35, 2.86], "O100": [6.62, 9.13, 5.41], "O101": [10.89, 3.84, 7.09], "O102": [12.72, 10.43, 2.69], "O103": [10.79, 6.52, 4.28], "O104": [3.12, 0.44, 4.93], "Mg105": [1.26, 11.82, 4.52]}}]}